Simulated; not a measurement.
{"formula": "C8H10O4", "space_group": "P-1", "property": "band gap", "method": {"name": "HSE06, without phonons or spin–orbit coupling, but for the values that name the coupling", "program": "dft", "known_error": ""}, "notes": ["HSE06's band edges were sought on its k-mesh, at points where the ground state's bands lie at or near their edges, and where its own levels pointed to a narrower gap. So a place that symmetry doesn't fix is usually taken from those bands, and is only rough.", "Coordinates of k are in the reciprocal axes of the conventional cell."], "structure": {"cell": {"a": 5.665, "b": 5.751, "c": 6.332, "alpha": 105.73, "beta": 104.33, "gamma": 92.73}, "sites": [["C", "2i", 0.0587, 0.2331, 0.2771], ["C", "2i", 0.1918, 0.0434, 0.3494], ["C", "2i", 0.3271, 0.6741, 0.8984], ["C", "2i", 0.4316, 0.0903, 0.4631], ["H", "2i", 0.0908, 0.8646, 0.3079], ["H", "2i", 0.2521, 0.5995, 1.0125], ["H", "2i", 0.3325, 0.5284, 0.7488], ["H", "2i", 0.5088, 0.7732, 0.9853], ["H", "2i", 0.4721, 0.7288, 0.4979], ["O", "2i", 0.1464, 0.4407, 0.3058], ["O", "2i", 0.1785, 0.8501, 0.8277]], "relaxed_in": "r²SCAN+rVV10", "starting_structure": "a measured one from the Crystallography Open Database"}, "values": {"band_gap_eV": 3.3, "gap_type": "indirect", "valence_top_at": "zone-boundary point k = (0.5, 0, −0.5)", "conduction_bottom_at": "near k = (0.45, 0.33, −0.39)", "least_direct_gap_eV": 3.36, "least_direct_gap_at": "zone-boundary point k = (0.5, 0, −0.5)", "band_gap_with_spin_orbit_eV": 3.3}, "ground_state": {"method": "r²SCAN+rVV10", "program": "dft", "energy_above_hull_meV_per_atom": 231, "band_gap_eV": 2.54, "magnetic_order": "none"}, "notes_on_the_results": {"notes": ["Spin–orbit coupling doesn't change the gap in r²SCAN on this structure, and so is taken not to change HSE06's.", "The remaining notes are on the crystal's structure and ground state.", "Its volume ends 8% smaller than in the measured structure from which it began. The calculation leaves out thermal and zero-point expansion."]}, "run_times": {"this_property": ["HSE06 single point with band energies (22 atoms, 48 k-points, bands at 4 k-points): 17 s on 16 vCPUs (AMD EPYC).", "r²SCAN single point (22 atoms, 48 k-points): 9 s on 4 vCPUs (AMD EPYC).", "r²SCAN single point (22 atoms, 245 k-points): 9 s on 16 vCPUs (AMD EPYC).", "r²SCAN single point with band energies, 2 runs (22 atoms, 48 k-points): 3 s (bands at 31 k-points) and 11 s (bands at 191 k-points) on 16 vCPUs (AMD EPYC).", "r²SCAN+SOC single point with band energies (22 atoms, 48 k-points, with a search for the band edges over many further k-points): 8 s on 16 vCPUs (AMD EPYC).", "Together these used 13 vCPU-minutes.", "Of these, the runs added for a study of the band edges with spin–orbit coupling (methods run: r²SCAN, r²SCAN+SOC) used 8.9 vCPU-minutes.", "A calculation may also rest on runs that weren't added for it."]}}